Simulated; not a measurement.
{"formula": "Ba5Bi5Sb2", "space_group": "C2/m", "property": "orbital make-up of the electronic states", "method": {"name": "r²SCAN+rVV10, with Löwdin's projections of the states", "program": "our DFT code", "known_error": "In our tests on 61 crystals, our DFT code and VASP agreed within 0.05 eV on a centre and 1 point on a share nine times in ten, but another choice of orbitals often changes a share by 10 to 60% of itself, and typically moves a centre by 0.1 eV, or by 0.3 for an early metal's d and 0.7 for a metal's p."}, "notes": ["Our DFT code projects the states on free atoms' orbitals, made orthogonal by Löwdin's method, and our own script averages over energy, so counts and shares are approximate.", "A shell's centre is the mean energy of the middle 80% of its filled states, over all its element's atoms, and its marks are the means around their 10% and 90% points. Its count includes its share of the bonds, so a formally empty shell has one too.", "Energies are from the Fermi level, and states are counted down to −17 eV. A shell may have gaps between its marks, so its centre is a mean and needn't be a level. Weight in a distant band can pull a mark far out, and the centre too.", "Densities of states are of both spins, and are converged to about 5%, except beside narrow peaks and in dips. Those at the Fermi level are averaged over about 0.1 eV, so beside a steep edge they take in its tail.", "The rest of the states lies in shells that aren't named, such as most elements' outer s, or in no orbital, as between the atoms. Most metals' empty p shells aren't projected on, so their neighbours' counts and shares take in part of that weight.", "The empty d shell of Ba is projected on for the shares, and not for the counts.", "The d shell of Ba is wide enough to take in part of the neighbours' states, so its weight at the Fermi level can be too high.", "These states are calculated without spin–orbit coupling, which would split Ba 5p, Bi 6p and Sb 5p."], "values": {"filled_shells": {"Ba 5p": {"electrons_per_atom": 6.0, "centre_eV": -14.13, "lower_mark_eV": -14.4, "upper_mark_eV": -13.7}, "Bi 6s": {"electrons_per_atom": 1.9, "centre_eV": -10.64, "lower_mark_eV": -11.7, "upper_mark_eV": -7.8}, "Bi 6p": {"electrons_per_atom": 4.0, "centre_eV": -2.07, "lower_mark_eV": -4.7, "upper_mark_eV": -0.7}, "Sb 5s": {"electrons_per_atom": 1.9, "centre_eV": -8.96, "lower_mark_eV": -11.1, "upper_mark_eV": -4.7}, "Sb 5p": {"electrons_per_atom": 3.9, "centre_eV": -2.42, "lower_mark_eV": -5.3, "upper_mark_eV": -0.7}}, "states_at_the_fermi_level_per_eV_per_atom": 0.28, "mean_states_per_eV_per_atom_in_ranges_from_the_fermi_level": {"−1.5 to 0 eV": 0.58, "−0.3 to 0 eV": 0.26, "0 to 0.3 eV": 0.31, "0 to 1.5 eV": 0.51}, "shares_at_the_fermi_level_percent": {"Bi 6p": 45, "Ba 5d": 25, "Sb 5p": 20, "Bi 6s": 3, "Sb 5s": 2, "the rest": 5}, "states_at_the_fermi_level_per_eV_per_atom_of_its_element": {"Ba 5d": 0.17, "Bi 6s": 0.017, "Bi 6p": 0.3, "Sb 5s": 0.041, "Sb 5p": 0.33}}, "structure": {"cell": {"a": 18.501, "b": 5.141, "c": 13.473, "beta": 132.25}, "sites": [["Ba", "2a", 0, 0, 0], ["Ba", "4i", 0.1203, 0, 0.4258], ["Ba", "4i", 0.2036, 0, 0.8267], ["Bi", "2d", 0, 0.5, 0.5], ["Bi", "4i", 0.2633, 0, 0.3196], ["Bi", "4i", 0.4355, 0, 0.1833], ["Sb", "4i", 0.3712, 0, 0.7524]], "relaxed_in": "r²SCAN+rVV10", "starting_structure": "a calculated one from the Alexandria database"}, "ground_state": {"method": "r²SCAN+rVV10", "program": "our DFT code", "energy_above_hull_meV_per_atom": 92, "magnetic_order": "none"}, "notes_on_the_results": {"notes": ["Within 1.5 eV of the Fermi level the density of states, per eV and atom and averaged over about 0.1 eV, is highest (1.14) at the lower end of that range. Within 1.5 eV of the Fermi level it is lowest (0.25) at −0.10 eV.", "The remaining notes are on the crystal's structure and ground state.", "Spin–orbit coupling takes the ground state's density of states at the Fermi level from 0.28 to 0.36 per eV per atom."]}, "run_times": {"this_property": ["Our DFT code, r²SCAN+rVV10 single point with density of states, 2 runs (12 atoms, 8×8×8 k-mesh, 14×14×14 k-mesh for the density of states): 14 to 24 min each on 16 vCPUs (Intel Xeon).", "Of these, the runs added for the analysis of the shells (methods run: r²SCAN+rVV10) used 6.3 vCPU-hours.", "Of these, the runs added for the analysis of the Fermi level (methods run: r²SCAN+rVV10) used 3.7 vCPU-hours.", "A calculation may also rest on runs that weren't added for it."]}}